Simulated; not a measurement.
{"material": "P-6m2 WN(0001) on P2₁/c MoO₂(100)", "family": "joints between two conductors", "design": {"substrate": "MoO2", "film": "WN", "fit": 1}, "method": "One abrupt interface between two stoichiometric slabs in vacuum, at 0 K, with the film strained to the substrate. Indices are on the axes of each space group's standard setting. Each crystal was relaxed beforehand in r²SCAN+rVV10 in VASP. The learned potential PET-MAD ranked its faces and endings, and with D3 chose the arrangement, and but for magnetic metals and some other magnets set the film's thinning and inner displacements and each slab's far face, which DFT holds as they are. r²SCAN+rVV10 in our DFT code (PAW, 480 eV, dipole correction) relaxed up to 6 Å on each side of the interface, and the same atoms of each slab alone, for up to three pairs of endings. The values are those of the pair with the highest work of separation less the cost of its two cuts, which is the potential's less what the bare slabs gain in DFT.", "check_against_measurements": {"summary": "The works were compared with published values for 30 pairs. The 6 pairs of solid elements, whose values rest on estimated surface energies, were 0.27 J/m² off (root mean square), but the 24 of a metal on a carbide, nitride or boride, mostly measured as liquid drops and then raised by 28% (the median by which the solid metals' calculated surface energies exceed their liquids' measured surface tensions), were 1.3 J/m² too high on average, and their differences hardly beat predicting none (1.15 against 1.26 J/m²). The work functions of 41 faces, nearly all of elements, were 0.31 eV off, and 0.11 eV too low on average. Works between other compounds, and the distance, are unchecked. About a fifth of the library was added after this comparison: most of its magnets, ordered alloys and semimetals, every crystal of over 24 atoms, and those with Pr, Nd or a noble gas.", "properties": {"work of separation": {"bar": "missed, with an error in a change of 1.18 J/m², against a bar of 0.45 and 1.44 for predicting no change", "least_change_taken_as_resolved": "1.45 J/m²"}, "contact potential": {"bar": "missed, with an error in a change of 0.41 eV, against a bar of 0.30 and 0.82 for predicting no change", "least_change_taken_as_resolved": "0.45 eV"}}}, "warnings": ["MoO₂ is taken to have no magnetic order, and so has no spin here, whether or not r²SCAN would give it a moment.", "Nothing tests how far the two crystals would react in time, or whether this interface could be grown. Other faces, endings or oxygen contents can give very different values."], "substrate": {"formula": "MoO2", "space_group": "P2_1/c", "lattice_lengths_A": [5.534, 4.865, 5.636], "face": "(100)", "cells_in_the_ending": 1, "outer_planes_before_relaxing": "O₂, Mo₂ at 0.8 Å, O₂ at 1.3 Å, O₂ at 2.4 Å", "on_the_relaxed_bare_face": "each element's outermost atom lies at a depth of 0.0 Å for O and 0.8 Å for Mo", "bare_work_function_eV": 4.32}, "film": {"formula": "WN", "space_group": "P-6m2", "lattice_lengths_A": [2.845, 2.845, 2.888], "face": "(0001)", "cells_in_the_ending": 1, "outer_planes_before_relaxing": "W, N at 1.4 Å, W at 2.9 Å", "on_the_relaxed_bare_face": "each element's outermost atom lies at a depth of 0.0 Å for W and 1.4 Å for N", "note": "The lattice lengths are the unstrained crystal's, and the bare levels the strained film's.", "bare_work_function_eV": 5.3}, "fit": "4 cells of WN(0001) on 1 of MoO₂(100), with [10-10] along [010], in 27.4 Å² and 68 atoms; the film is strained by −0.9% and −1.3% in the plane and +1.0% along its normal", "values": {"work_of_separation_J_per_m2": 3.29, "shortest_distance_across_A": 1.95, "contact_potential_eV": 0.98}, "standard_errors": {}, "definitions": {"work_of_separation_J_per_m2": "The energy to part the interface into two relaxed slabs, with the film still strained.", "shortest_distance_across_A": "The shortest distance between an atom of the substrate and one of the film.", "contact_potential_eV": "The film's work function less the substrate's, on the bare faces that join."}, "search": ["the learned potential PET-MAD, with D3's dispersion, relaxed 32 placings of 2 pairs of endings, and has a work of separation of 3.06 J/m² for this one", "MoO₂ ends, before relaxing and in one cell of its face, in O₂, Mo₂ at 0.8 Å, O₂ at 1.3 Å, O₂ at 2.4 Å", "WN ends, before relaxing and in one cell of its face, in W, N at 1.4 Å, W at 2.9 Å"], "other_endings": [], "bonding": "shortest distance across 1.95 Å (W–O, the film's atom first); contacts within 1.17 times their covalent radii and 0.7 Å of both atoms' shortest: W–O 7.3 per nm² at 1.95–1.96 Å, W–Mo 7.3 per nm² at 2.88–2.94 Å", "structure": {"cell_A": [[4.865, 0.0, 0.0], [0.0, 5.636, 0.0], [0.0, 0.0, 38.4]], "symbols": "O O Mo Mo O O O O Mo Mo O O O O Mo Mo O O O O Mo Mo O O O O Mo Mo O O O O Mo Mo O O N W N W N W N W N W N W N W N W N W N W N W N W N W N W N W N W", "substrate_atoms": 36, "positions_from_the_learned_potential_A": [[1.11, 2.23, 6.7], [1.33, 5.05, 6.7], [0.16, 0.65, 7.45], [2.28, 3.47, 7.45], [3.52, 1.95, 7.91], [3.77, 4.76, 7.91], [1.36, 3.89, 9.06], [1.08, 1.07, 9.06], [4.79, 5.14, 9.62], [2.51, 2.32, 9.62], [3.89, 3.47, 10.38], [3.41, 0.66, 10.38], [0.96, 5.1, 11.41], [1.47, 2.28, 11.41], [0.04, 3.41, 12.2], [2.39, 0.6, 12.2], [3.5, 4.67, 12.77], [3.8, 1.85, 12.77], [1.37, 1.04, 13.84], [1.07, 3.85, 13.84], [4.83, 2.29, 14.41], [2.47, 5.11, 14.41], [3.91, 0.6, 15.18], [3.39, 3.42, 15.18], [0.97, 2.24, 16.21], [1.47, 5.05, 16.21], [0.02, 0.55, 17.0], [2.41, 3.35, 17.0], [3.47, 1.8, 17.54], [3.82, 4.61, 17.53], [1.36, 3.77, 18.58], [1.07, 0.96, 18.59], [0.03, 4.99, 19.28], [2.4, 2.17, 19.33], [3.8, 3.44, 19.81], [3.49, 0.61, 19.81], [0.39, 0.57, 31.7], [3.63, 0.57, 30.56], [0.39, 0.57, 29.02], [3.63, 0.57, 27.64], [0.39, 0.57, 26.2], [3.62, 0.57, 24.75], [0.37, 0.56, 23.36], [3.65, 0.56, 21.76], [0.39, 3.39, 31.7], [3.63, 3.39, 30.56], [0.39, 3.39, 29.02], [3.63, 3.39, 27.64], [0.39, 3.38, 26.2], [3.62, 3.38, 24.75], [0.37, 3.39, 23.36], [3.64, 3.39, 21.76], [2.82, 1.98, 31.7], [1.2, 1.98, 30.56], [2.82, 1.98, 29.02], [1.2, 1.98, 27.64], [2.82, 1.98, 26.21], [1.21, 1.97, 24.74], [2.84, 1.98, 23.33], [1.2, 1.99, 21.94], [2.82, 4.8, 31.7], [1.2, 4.8, 30.56], [2.82, 4.79, 29.02], [1.2, 4.8, 27.64], [2.82, 4.79, 26.21], [1.22, 4.79, 24.74], [2.86, 4.79, 23.33], [1.18, 4.8, 21.94]], "relaxed_positions_A": [[1.11, 2.23, 6.7], [1.33, 5.05, 6.7], [0.16, 0.65, 7.45], [2.28, 3.47, 7.45], [3.52, 1.95, 7.91], [3.77, 4.76, 7.91], [1.36, 3.89, 9.06], [1.08, 1.07, 9.06], [4.79, 5.14, 9.62], [2.51, 2.32, 9.62], [3.89, 3.47, 10.38], [3.41, 0.66, 10.38], [0.96, 5.1, 11.41], [1.47, 2.28, 11.41], [0.04, 3.41, 12.2], [2.39, 0.6, 12.2], [3.5, 4.67, 12.77], [3.8, 1.85, 12.77], [1.37, 1.04, 13.84], [1.07, 3.85, 13.84], [4.83, 2.29, 14.41], [2.47, 5.11, 14.41], [3.91, 0.6, 15.15], [3.38, 3.41, 15.15], [0.95, 2.28, 16.21], [1.48, 5.1, 16.21], [0.02, 0.57, 16.99], [2.42, 3.38, 16.99], [3.45, 1.78, 17.5], [3.85, 4.59, 17.5], [1.39, 3.82, 18.61], [1.04, 1.01, 18.62], [0.02, 5.05, 19.22], [2.41, 2.23, 19.28], [3.84, 3.45, 19.81], [3.47, 0.62, 19.82], [0.43, 0.56, 31.69], [3.67, 0.56, 30.55], [0.42, 0.56, 29.02], [3.66, 0.56, 27.63], [0.42, 0.56, 26.18], [3.65, 0.56, 24.73], [0.4, 0.55, 23.31], [3.66, 0.56, 21.76], [0.43, 3.38, 31.69], [3.67, 3.37, 30.55], [0.42, 3.37, 29.02], [3.66, 3.37, 27.63], [0.43, 3.38, 26.18], [3.65, 3.38, 24.73], [0.4, 3.38, 23.32], [3.68, 3.38, 21.76], [2.86, 1.97, 31.69], [1.24, 1.96, 30.55], [2.86, 1.96, 29.02], [1.23, 1.96, 27.63], [2.85, 1.97, 26.18], [1.25, 1.97, 24.74], [2.89, 1.98, 23.3], [1.24, 1.99, 21.9], [2.86, 4.78, 31.69], [1.24, 4.78, 30.55], [2.86, 4.78, 29.02], [1.23, 4.78, 27.63], [2.85, 4.78, 26.21], [1.24, 4.79, 24.74], [2.88, 4.79, 23.33], [1.21, 4.79, 21.9]], "largest_force_eV_per_A": 0.053}, "run_times": ["structure search with the learned potential PET-MAD and D3 (68 atoms): 146 s on 16 vCPUs (AMD EPYC).", "r²SCAN+rVV10 relaxation of a slab in our DFT code, 3 runs (32 to 68 atoms): 47 to 172 s each on 16 vCPUs (AMD EPYC, Intel Xeon).", "r²SCAN+rVV10 single point of a slab in our DFT code, 3 runs (32 to 68 atoms): 30 to 186 s each on 16 vCPUs (AMD EPYC, Intel Xeon)."]}